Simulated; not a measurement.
{"formula": "Cs2Co3RhF12", "space_group": "C2/m", "property": "magnetic ordering temperature, exchange couplings and magnons", "method": {"name": "r²SCAN linear response, with a classical Monte Carlo", "program": "The DFT code and UppASD 6.0.2"}, "notes": ["These values belong to the calculated collinear order, which may well not be the real one, and another order would have others.", "The spins are turned slightly, with all the electrons free to relax, and the energy is mapped on E = −Σ J e·e over pairs of unit vectors, so a positive J favours parallel spins.", "In a ferrimagnet the Curie–Weiss temperature describes only the susceptibility far above the transition, and says little about the transition itself.", "The response leaves out the U with which the crystal was relaxed.", "The Curie–Weiss temperature is much rougher than an ordering temperature, and can have the wrong sign where couplings compete.", "A coupling's neighbours are the number of such pairs that an atom of its first site has, on average.", "An element's sites are numbered as they come in the structure.", "The remaining notes are on the crystal's structure and ground state.", "r²SCAN+U can choose the wrong magnetic order, or give one to a crystal that really has none.", "With a U, an order of the d orbitals can distort a crystal far more than it really does."], "caution": "Some of these results are doubtful; see the notes after them.", "structure": {"cell": {"a": 12.696, "b": 7.328, "c": 7.405, "beta": 125.09}, "sites": [["Cs", "4i", 0.3789, 0, 0.64], ["Co", "2a", 0, 0, 0], ["Co", "4e", 0.25, 0.25, 0], ["Rh", "2c", 0, 0, 0.5], ["F", "4i", 0.0702, 0, 0.3222], ["F", "4i", 0.3165, 0, 0.0632], ["F", "8j", 0.1233, 0.1936, 0.0676], ["F", "8j", 0.125, 0.1969, 0.6719]], "relaxed_in": "r²SCAN+U (U = 2.3 eV on Co)", "starting_structure": "a calculated one from the Alexandria database"}, "values": {"curie_temperature_K": 44, "mean_field_temperature_K": 78, "curie_weiss_temperature_K": -68, "model_keeps_the_order": true, "magnon_bandwidth_meV": 21, "spin_wave_stiffness_meV_Å2": 111, "exchange_stiffness_pJ_per_m": 0.5, "mean_spins_with_what_they_induce_μB": {"Co2": 3.26, "Co1": 3.37}, "chief_couplings": [{"pair": "Co2–Co2", "distance_Å": 3.66, "neighbours": 2, "spins": "parallel", "J_meV": -2.52}, {"pair": "Co2–Co2", "distance_Å": 7.33, "neighbours": 2, "spins": "parallel", "J_meV": 0.69}, {"pair": "Co2–Co2", "distance_Å": 7.33, "neighbours": 2, "spins": "parallel", "J_meV": 0.33}, {"pair": "Co2–Co2", "distance_Å": 7.33, "neighbours": 2, "spins": "parallel", "J_meV": 0.0}, {"pair": "Co2–Co2", "distance_Å": 7.38, "neighbours": 2, "spins": "parallel", "J_meV": 0.74}, {"pair": "Co2–Co2", "distance_Å": 7.38, "neighbours": 2, "spins": "parallel", "J_meV": 0.0}, {"pair": "Co2–Co1", "distance_Å": 3.66, "neighbours": 2, "spins": "opposed", "J_meV": -6.45}, {"pair": "Co1–Co1", "distance_Å": 7.41, "neighbours": 2, "spins": "parallel", "J_meV": 1.64}]}, "ground_state": {"method": "r²SCAN+U", "program": "dft", "energy_above_hull_meV_per_atom": 7, "magnetic_order": "ferrimagnetic", "kind_of_order_is_decided_in_this_method": false}, "notes_on_the_results": {"notes": ["An oxide or a halide without a gap is often a false metal, whose couplings can be far from the real crystal's.", "In this calculation it is a metal. The moment on F2 (0.13 μB) counts as induced, and not as a spin. Induced moments are by Hirshfeld's partitioning.", "All of one atom's couplings add up to: Co2 +11.3, Co1 +30.8 meV. In such a sum each counts as positive where it favours this order. The model fades them out between 12 and 24 Å, and each sum is of the faded ones, though the chief couplings are given whole. In the model, parallel spins lie 18 meV per spin above this order, with the structure held.", "In the model this order is stable against every small turn, so no spiral, canting or other order lies lower.", "The magnons are from linear spin-wave theory without anisotropy. Their stiffness is the geometric mean of three principal values that run from 71 to 200 meV Å². The higher magnons would be broadened by the electrons' spin flips.", "The response is on a k-mesh of 343 points, with a smearing of 0.1 eV.", "A metal's distant couplings converge slowly. In our test on 142 metals of up to 16 atoms, by the force theorem, a k-mesh 1.5 times as fine, with the couplings faded out by 36 Å, changed the mean-field temperature by a median 1%. It changed those stiffnesses and magnon speeds that we would give as values by a median 3%, and one in ten by over 14%, and it reversed the order's stability against small turns in 9 of the metals.", "The remaining notes are on the crystal's structure and ground state.", "The crystal's structure is within 0.1 Å of space group R-3m.", "The crystal's relaxation began in space group R-3m with 18 atoms in the primitive cell, and didn't keep that symmetry.", "The magnetic order is undecided, since the lowest states are too close to rank with confidence.", "The ground state's Fermi level lies about 0.2 eV below a gap of about 2.0 eV, with 1 hole between them for every 18 atoms.", "The crystal comes out as a metal with its U, which suits insulators: a U favours moments, and an order of charges or orbitals that would open a gap can be missed."]}, "run_times": {"this_property": ["r²SCAN single point (18 atoms, 60 k-points, spin-polarised, light settings): 30 s on 16 vCPUs (Intel Xeon).", "r²SCAN single point with exchange couplings (18 atoms, 7×7×7 k-mesh, spin-polarised): 9.9 min on 16 vCPUs (Intel Xeon).", "UppASD, classical Heisenberg Monte Carlo temperature scan with the model's ground state and spin waves (3 spins and 882 couplings per cell, supercells of some thousands of spins): 1.8 min on 2 vCPUs (AMD EPYC).", "Together these used 2.8 vCPU-hours."]}}